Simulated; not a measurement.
{"formula": "Zr2Ni2Al", "space_group": "P4/mbm", "property": "orbital make-up of the electronic states", "method": {"name": "r²SCAN, with Löwdin's projections of the states", "program": "our DFT code", "known_error": "In our tests on 61 crystals, our DFT code and VASP agreed within 0.05 eV on a centre and 1 point on a share nine times in ten, but another choice of orbitals often changes a share by 10 to 60% of itself, and typically moves a centre by 0.1 eV, or by 0.3 for an early metal's d and 0.7 for a metal's p."}, "notes": ["Our DFT code projects the states on free atoms' orbitals, made orthogonal by Löwdin's method, and our own script averages over energy, so counts and shares are approximate.", "A shell's centre is the mean energy of the middle 80% of its filled states, over all its element's atoms, and its marks are the means around their 10% and 90% points. Its count includes its share of the bonds, so a formally empty shell has one too.", "Energies are from the Fermi level, and states are counted down to −12 eV, or −17 for Zr 4d and Al 3p. A shell may have gaps between its marks, so its centre is a mean and needn't be a level. Weight in a distant band can pull a mark far out, and the centre too.", "Densities of states are of both spins, and are converged to about 5%, except beside narrow peaks and in dips. Those at the Fermi level are averaged over about 0.1 eV, so beside a steep edge they take in its tail.", "The rest of the states lies in shells that aren't named, such as most elements' outer s, or in no orbital, as between the atoms. Most metals' empty p shells aren't projected on, so their neighbours' counts and shares take in part of that weight."], "structure": {"cell": {"a": 7.005, "c": 3.304}, "sites": [["Zr", "4g", 0.1735, 0.6735, 0], ["Ni", "4h", 0.3735, 0.8735, 0.5], ["Al", "2b", 0, 0, 0.5]], "relaxed_in": "r²SCAN", "starting_structure": "a calculated one from the Alexandria database"}, "values": {"filled_shells": {"Zr 4d": {"electrons_per_atom": 3.2, "centre_eV": -2.38, "lower_mark_eV": -4.6, "upper_mark_eV": -0.4}, "Ni 3d": {"electrons_per_atom": 8.8, "centre_eV": -2.31, "lower_mark_eV": -3.4, "upper_mark_eV": -1.2}, "Al 3p": {"electrons_per_atom": 2.5, "centre_eV": -2.64, "lower_mark_eV": -5.2, "upper_mark_eV": -0.5}}, "states_at_the_fermi_level_per_eV_per_atom": 0.6, "mean_states_per_eV_per_atom_in_ranges_from_the_fermi_level": {"−1.5 to 0 eV": 0.84, "−0.3 to 0 eV": 0.76, "0 to 0.3 eV": 0.52, "0 to 1.5 eV": 0.6}, "shares_at_the_fermi_level_percent": {"Zr 4d": 47, "Ni 3d": 22, "Al 3p": 14, "the rest": 17}, "states_at_the_fermi_level_per_eV_per_atom_of_its_element": {"Zr 4d": 0.71, "Ni 3d": 0.33, "Al 3p": 0.43}}, "ground_state": {"method": "r²SCAN", "program": "our DFT code", "energy_above_hull_meV_per_atom": 12, "magnetic_order": "none"}, "notes_on_the_results": {"notes": ["Within 1.5 eV of the Fermi level the density of states, per eV and atom and averaged over about 0.1 eV, is highest (1.27) at the lower end of that range. Within 1.5 eV of the Fermi level it is lowest (0.41) at +0.70 eV."]}, "run_times": {"this_property": ["Our DFT code, r²SCAN single point with density of states (10 atoms, 275 k-points, 2,000-point k-mesh for the density of states): 18 s on 16 vCPUs (AMD EPYC)."]}}